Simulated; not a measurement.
{"formula": "LaNbO4", "space_group": "C2/c", "property": "relaxed structure and ground state", "method": {"name": "r²SCANh", "program": "dft", "in_general": "The crystal is relaxed with density functional theory in a plane-wave PAW code, using r²SCANh, a hybrid of r²SCAN with a tenth of exact exchange, with spin. DFT starts from a learned potential's guess (PET-MAD or PET-OMat) where that lies near the starting structure, and from the starting structure too where the guess goes far. A few collinear magnetic orders are tried wherever a moment survives, and the relaxation keeps the starting symmetry unless such an order lowers it. All this is at 0 K, for perfectly ordered crystals, without zero-point energy, spin–orbit coupling, a Hubbard U or long-range dispersion forces. Here r²SCAN relaxes each crystal first and searches its magnetic orders. r²SCANh then relaxes it again on a coarser k-mesh, and its energy is corrected to the usual mesh by the change that r²SCAN shows between the two. That leaves an error of about 2 meV per atom in an insulator, and up to 20 in a metal. Where both functionals give a crystal no moments and a gap of over 0.15 eV, and r²SCAN shows that the coarser mesh displaces its structure, that is corrected in the same way."}, "values": {"volume_Å3_per_atom": 13.9, "density_g_per_cm3": 5.89, "formation_energy_eV_per_atom": -3.45, "band_gap_eV": 5.19, "least_direct_gap_eV": 5.27, "magnetic_order": "none"}, "structure": {"cell": {"a": 7.376, "b": 11.535, "c": 5.223, "beta": 131.36}, "sites": [["La", "4e", 0, 0.129, 0.25], ["Nb", "4e", 0, 0.6061, 0.25], ["O", "8f", 0.1491, 0.2953, 0.6602], ["O", "8f", 0.2378, 0.4666, 0.1796]], "relaxed_in": "r²SCANh", "starting_structure": "a measured one from the Crystallography Open Database", "before_relaxation": {"space_group": "C2/c", "cell": {"a": 7.358, "b": 11.542, "c": 5.216, "beta": 130.93}, "sites": [["La", "4e", 0, 0.1294, 0.25], ["Nb", "4e", 0, 0.6037, 0.25], ["O", "8f", 0.1442, 0.2964, 0.6553], ["O", "8f", 0.2359, 0.4661, 0.1838]]}}, "measured": ["Measured at an unlisted temperature: a = 7.358 Å, b = 11.542 Å, c = 5.216 Å and β = 130.93° (Physica Status Solidi, Sectio A: Applied Research 50, 695, 1978; COD 1525401). The relaxed volume is 0.3% smaller. In the measured cell, the relaxed fractional coordinates put every atom within 0.04 Å of its measured place."], "notes_on_the_results": {"notes": ["Relaxed LaNbO₄: space group C2/c, 12 atoms in the primitive cell, 13.90 Å³ per atom, 5.89 g/cm³", "Neighbours: La has 8 O at 2.47 to 2.54 Å [LaO₈ triangular dodecahedron]. Nb has 6 O (2 at 1.85, 2 at 1.90 and 2 at 2.58 Å) [NbO₄ tetrahedron, angles 102 to 128°]. O1 has 1 Nb at 1.85 Å and 2 La at 2.47 and 2.52 Å. O2 has 2 Nb at 1.90 and 2.58 Å and 2 La at 2.49 and 2.54 Å. The shortest Nb–Nb distance is 3.58 Å, La–Nb 3.70 Å and La–La 3.94 Å.", "Formation energy: −3.450 eV per atom, from double hcp La (space group P6_3/mmc), bcc Nb (space group Im-3m) and O₂ molecules.", "Magnetism: no moments.", "r²SCAN had relaxed the crystal to 13.99 Å³ per atom.", "Band gap (r²SCANh): 5.19 eV, indirect, from Γ to the zone-boundary point k = (0, 1, 0). The least direct gap is 5.27 eV, at the zone-boundary point k = (0, 1, 0). On this structure r²SCAN's gap is 4.34 eV, and its least direct gap is 4.43 eV. Here k is in the reciprocal axes of the conventional cell."]}, "run_times": {"this_calculation": ["r²SCAN single point, 4 runs (12 atoms): from 5 s (3×3×3 k-mesh) to 13 s (224 k-points) on 4 vCPUs, summing to 38 s.", "r²SCAN relaxation (12 atoms, 60 k-points, 8 steps): 10 s on 4 vCPUs (Intel Xeon 6975P-C).", "r²SCANh relaxation (12 atoms, 3×3×3 k-mesh, 6 steps): 18 s on 16 vCPUs (AMD EPYC).", "r²SCAN single point with band energies (12 atoms, 60 k-points, bands at 119 k-points): 5 s on 16 vCPUs (AMD EPYC).", "r²SCAN single point with band energies, 2 runs (12 atoms, 60 k-points): 6 s (bands at 15 k-points) and 9 s (bands at 29 k-points) on 4 vCPUs (Intel Xeon).", "r²SCANh single point with band energies (12 atoms, 32 k-points, bands at 6 k-points): 10 s on 16 vCPUs (AMD EPYC).", "Together these used 13 vCPU-minutes."]}}